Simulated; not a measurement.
{"formula": "SrIn2P2", "space_group": "P6_3/mmc", "property": "point defect", "of": {"defect": "interstitial H"}, "method": {"name": "r²SCAN+rVV10 supercell at one k-point, searched from several starting structures in PBEsol, corrected for its size, and set against HSE06's band edges", "program": "VASP 6.6.1, with our DFT code for the band edges and the permittivity, and pydefect 0.10.1 for the correction", "known_error": "Hydrogen's levels were 0.07 eV from measured ones on average in eight semiconductors; formation energies were 0.5 eV off for Schottky and Frenkel pairs, nearly all in halides, and a like calculation of neutral oxygen vacancies was 0.8 eV off."}, "notes": ["Charges from +1 to −1 were calculated, in a supercell of 70 atoms whose images lie 10.9 Å apart. There, at one mean-value k-point, away from Γ, VASP relaxed twelve defect structures with PBEsol, and then, with r²SCAN+rVV10, the best at each charge that the defect held. A relaxation stops, often at its first step in the second functional, once it is predicted to gain under 4 meV more in the first or 8 meV in the second, and that gain is counted. One that runs out of steps may have up to 50 meV left. The size correction (after Kumagai and Oba) uses a static permittivity of 14.6 to 17.9 by axis.", "H₂ is taken as no richer than at 1000 K and 1 bar, and all else is at 0 K.", "Only its likeliest places were calculated, so a lower one may have been missed. Only the nearest neighbours are listed, so longer bonds may be left out."], "caution": "Some of these results are doubtful; see the notes after them.", "structure": {"cell": {"a": 4.105, "c": 17.855}, "sites": [["Sr", "2a", 0, 0, 0], ["In", "4f", "1/3", "2/3", 0.1722], ["P", "4f", "1/3", "2/3", 0.6087]], "relaxed_in": "r²SCAN+rVV10", "starting_structure": "a measured one from the Crystallography Open Database"}, "values": {"host_band_gap_eV": 1.02, "stable_charges": [1, -1], "further_charges_may_be_stable": true, "transition_levels": [{"charges": "+1/-1", "above_valence_band_eV": 0.32, "below_conduction_band_eV": 0.7}], "formation_energy_with_fermi_level_at_valence_band_top_eV": {"+1": 1.37, "-1": 2.01}, "formation_energy_with_fermi_level_in_mid_gap_eV": 1.5, "growth_for_these_energies": {"favours_the_defect": "most", "chemical_potentials_from_elements_at_0_K_eV": {"H": -0.71}, "in_equilibrium_with": ["H₂ gas at 1000 K and 1 bar"]}}, "ground_state": {"method": "r²SCAN+rVV10", "program": "our DFT code", "energy_above_hull_meV_per_atom": 0, "magnetic_order": "none"}, "notes_on_the_results": {"notes": ["Aligned by the mean electrostatic potential, HSE06's valence-band top lies 0.17 eV below r²SCAN+rVV10's, and its conduction-band bottom 0.07 eV above r²SCAN+rVV10's, whose gap is 0.78 eV with the supercell's settings. Unless it is said below, a deep level stays put while those edges move, so its depth changes by that edge's shift.", "The level (+1/−1) is where those two charges cross, but the charge 0 may be stable between them, since not every starting structure settled in the search for a distortion that traps its hole. The charge of +1 may not be stable at all, since the state at a charge of 0 may lie lower.", "At a charge of +1, it has 1 P at 1.47 Å. At a charge of −1, it has 3 Sr at 2.29 Å and 1 In at 2.32 Å.", "Not every starting structure settled in the search for a distortion that traps a hole at a charge of −1, so a lower state at a charge of 0 may have been missed. In r²SCAN+rVV10 the lowest state at a charge of −1 came from the proton's own structure, and lies 0.34 eV below the best from the other starting structures.", "These further numbers aren't settled. A state at a charge of 0 isn't counted, since a carrier might trap itself more deeply. If it is counted, then by r²SCAN+rVV10's own states, at +1, 0 and −1, (0/−1) lies 0.11 eV inside the valence band.", "The remaining notes are on the crystal's structure and ground state.", "Learned potentials relaxed some other structures of this formula and put them higher, and DFT didn't calculate them, so one may still be lower.", "At its size, the gap in r²SCAN+rVV10 is typically 20 to 40% too narrow, by our tests, and can be under half the real one."]}, "run_times": {"this_property": ["Our DFT code, r²SCAN single point, 2 runs (10 atoms): 7 s (72 k-points) and 9 s (243 k-points) on 4 vCPUs (AMD EPYC).", "Our DFT code, r²SCAN single point with band energies, 3 runs (10 atoms): from 9 s (128 k-points, bands at 13 k-points) to 19 s (128 k-points, bands at 66 k-points) on 4 vCPUs (AMD EPYC), summing to 38 s.", "Our DFT code, HSE06 single point with band energies (10 atoms, 98 k-points, bands at 1 k-point): 42 s on 16 vCPUs (AMD EPYC).", "Our DFT code, r²SCAN DFPT Γ-point phonons, permittivity and Born charges with their ground state (10 atoms, 128 k-points, further k-points of its own for the field's response): 60 s on 16 vCPUs (AMD EPYC).", "pydefect, finite-size charge corrections, 13 runs: 2 to 3 s each on 4 vCPUs (Intel Xeon), summing to 27 s.", "Its runs, timed or not, include those on the perfect crystal, and any on an element, but not those behind its hull of competing phases."]}}